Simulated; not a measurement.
{"material": "amorphous Mg₀.₆B₀.₄O₁.₂ on 4H-SiC", "family": "amorphous insulators on GaN and silicon carbide", "design": {"channel": "4H-SiC", "host": "Mg", "guest": "B", "share": 0.4, "nitrogen": 0}, "what": "one periodic stack of amorphous Mg₀.₆B₀.₄O₁.₂ and 4H-SiC(0001), with two interfaces", "formula": "Mg33B22C120H24O78Si120", "method": "Quenched from the melt with the learned potential PET-MAD, and partly relaxed in r²SCAN with the channel's inner planes held. The barriers use this stack's line-up, HSE06 edges for the channel, and dielectric-dependent PBE0 edges for the vibrating glass. The channel is two mirrored halves, whose backs are capped with hydrogen and face each other across a gap.", "check_against_measurements": {"summary": "Barriers for holes were compared with 18 photoemission values from three groups, mostly of simple oxides on GaN. A change of insulator within one group's values was 0.63 eV off, against 1.03 eV for predicting no change, but among the metal oxides alone it was hardly better than predicting no change. Barriers for electrons failed the same check (1.6 eV off, no better than no change), and oxynitrides, the interface's own dipole and the other properties are unchecked.", "properties": {"barrier for holes": {"bar": "missed, with an error in a change of 0.63 eV, where 0.5 was allowed and predicting no change gives 1.03", "least_change_taken_as_resolved": "0.65 eV"}}, "failed": {"barrier for electrons": "an error in a change of 1.63 eV, against a bar of 0.50 and 1.60 for predicting no change"}}, "known_limit": "Against 12 measured cases on GaN and SiC, ten of this method's conduction edges were within about 0.8 eV, as often high as low. MgO's was about 3 eV too low, and that of an oxide of Al and Ti 1.5 eV too high. So a change in the barrier for electrons between insulators was no better than predicting none.", "caveats": ["By our own rule, a cell is partly crystallised if its cations' strongest Bragg peak is over half a perfect crystal's. Glassy ones have 0.15 to 0.4 of it, and some lie between.", "The hybrid's gaps of these glasses can miss those of real films by about 2 eV either way. Silica's is 9.9 eV against a measured 8.9 (Afanas'ev and Stesmans, 2000), and MgO's barriers on GaN are 2.3 eV for holes and 0.1 for electrons, against a measured 1.2 and 2.8 (Supardan and colleagues, 2019)."], "why_null": "On GaN, this method put the conduction edge about 3 eV too low for MgO, and 1.5 eV too high for an oxide of Al and Ti, so it gives no barrier for electrons for insulators like those.", "quench_ps": 14.1, "partly_crystallised": false, "strongest_bragg_peak_of_the_cations": 0.151, "barriers_ev": {"electrons": null, "holes": 2.925}, "r2scan_gap_at_one_k_point_ev": 2.917, "largest_force_left_ev_angstrom": 0.065, "structure_from_learned_potential": {"lattice_angstrom": [[9.228, 5.328, 0.0], [-9.228, 5.328, 0.0], [0.0, 0.0, 46.192]], "sites_fractional": [["Si", 0.9999, 0.4977, 0.593], ["Si", 0.1739, 0.8398, 0.5956], ["Si", 0.0069, 0.0082, 0.5925], ["Si", 0.1665, 0.3285, 0.5906], ["Si", 0.3392, 0.6645, 0.5937], ["Si", 0.3357, 0.1703, 0.5939], ["Si", 0.5016, 0.5037, 0.5924], ["Si", 0.6708, 0.8383, 0.595], ["Si", 0.5051, 0.0065, 0.5926], ["Si", 0.6695, 0.3379, 0.5934], ["Si", 0.8338, 0.6687, 0.5945], ["Si", 0.8378, 0.1747, 0.5928], ["C", 0.1705, 0.6688, 0.5823], ["C", 0.3356, 0.0027, 0.5797], ["C", 0.1705, 0.1669, 0.5777], ["C", 0.3333, 0.4991, 0.5792], ["C", 0.5027, 0.8347, 0.5805], ["C", 0.5023, 0.3374, 0.5797], ["C", 0.6691, 0.6715, 0.5801], ["C", 0.8359, 0.0044, 0.5808], ["C", 0.6711, 0.1718, 0.5791], ["C", 0.8368, 0.5043, 0.5798], ["C", 0.0037, 0.8366, 0.5816], ["C", 0.0032, 0.3358, 0.5782], ["Si", 0.1675, 0.6675, 0.5396], ["Si", 0.3331, 0.0003, 0.539], ["Si", 0.1675, 0.1663, 0.5379], ["Si", 0.3333, 0.4999, 0.5384], ["Si", 0.5005, 0.8333, 0.5391], ["Si", 0.5002, 0.3339, 0.5389], ["Si", 0.6672, 0.6677, 0.539], ["Si", 0.8333, 0.0005, 0.5391], ["Si", 0.6674, 0.1678, 0.5386], ["Si", 0.8336, 0.5006, 0.539], ["Si", 0.0011, 0.8339, 0.5395], ["Si", 0.0, 0.3336, 0.538], ["C", 0.1667, 0.5, 0.5252], ["C", 0.3333, 0.8333, 0.5252], ["C", 0.1667, 1.0, 0.5252], ["C", 0.3333, 0.3333, 0.5252], ["C", 0.5, 0.6667, 0.5252], ["C", 0.5, 0.1667, 0.5252], ["C", 0.6667, 0.5, 0.5252], ["C", 0.8333, 0.8333, 0.5252], ["C", 0.6667, 1.0, 0.5252], ["C", 0.8333, 0.3333, 0.5252], ["C", 0.0, 0.6667, 0.5252], ["C", 0.0, 0.1667, 0.5252], ["Si", 0.1667, 0.5, 0.4842], ["Si", 0.3333, 0.8333, 0.4842], ["Si", 0.1667, 1.0, 0.4842], ["Si", 0.3333, 0.3333, 0.4842], ["Si", 0.5, 0.6667, 0.4842], ["Si", 0.5, 0.1667, 0.4842], ["Si", 0.6667, 0.5, 0.4842], ["Si", 0.8333, 0.8333, 0.4842], ["Si", 0.6667, 1.0, 0.4842], ["Si", 0.8333, 0.3333, 0.4842], ["Si", 0.0, 0.6667, 0.4842], ["Si", 0.0, 0.1667, 0.4842], ["C", 0.1667, 0.6667, 0.4706], ["C", 0.3333, 0.0, 0.4706], ["C", 0.1667, 0.1667, 0.4706], ["C", 0.3333, 0.5, 0.4706], ["C", 0.5, 0.8333, 0.4706], ["C", 0.5, 0.3333, 0.4706], ["C", 0.6667, 0.6667, 0.4706], ["C", 0.8333, 0.0, 0.4706], ["C", 0.6667, 0.1667, 0.4706], ["C", 0.8333, 0.5, 0.4706], ["C", 0.0, 0.8333, 0.4706], ["C", 0.0, 0.3333, 0.4706], ["Si", 0.1667, 0.6667, 0.4297], ["Si", 0.3333, 0.0, 0.4297], ["Si", 0.1667, 0.1667, 0.4297], ["Si", 0.3333, 0.5, 0.4297], ["Si", 0.5, 0.8333, 0.4297], ["Si", 0.5, 0.3333, 0.4297], ["Si", 0.6667, 0.6667, 0.4297], ["Si", 0.8333, 0.0, 0.4297], ["Si", 0.6667, 0.1667, 0.4297], ["Si", 0.8333, 0.5, 0.4297], ["Si", 0.0, 0.8333, 0.4297], ["Si", 0.0, 0.3333, 0.4297], ["C", 1.0, 0.5, 0.4162], ["C", 0.1667, 0.8333, 0.4162], ["C", 0.0, 0.0, 0.4162], ["C", 0.1667, 0.3333, 0.4162], ["C", 0.3333, 0.6667, 0.4162], ["C", 0.3333, 0.1667, 0.4162], ["C", 0.5, 0.5, 0.4162], ["C", 0.6667, 0.8333, 0.4162], ["C", 0.5, 1.0, 0.4162], ["C", 0.6667, 0.3333, 0.4162], ["C", 0.8333, 0.6667, 0.4162], ["C", 0.8333, 0.1667, 0.4162], ["Si", 1.0, 0.5, 0.3752], ["Si", 0.1667, 0.8333, 0.3752], ["Si", 0.0, 0.0, 0.3752], ["Si", 0.1667, 0.3333, 0.3752], ["Si", 0.3333, 0.6667, 0.3752], ["Si", 0.3333, 0.1667, 0.3752], ["Si", 0.5, 0.5, 0.3752], ["Si", 0.6667, 0.8333, 0.3752], ["Si", 0.5, 1.0, 0.3752], ["Si", 0.6667, 0.3333, 0.3752], ["Si", 0.8333, 0.6667, 0.3752], ["Si", 0.8333, 0.1667, 0.3752], ["C", 0.1667, 0.6667, 0.3616], ["C", 0.3333, 0.0, 0.3616], ["C", 0.1667, 0.1667, 0.3616], ["C", 0.3333, 0.5, 0.3616], ["C", 0.5, 0.8333, 0.3616], ["C", 0.5, 0.3333, 0.3616], ["C", 0.6667, 0.6667, 0.3616], ["C", 0.8333, 0.0, 0.3616], ["C", 0.6667, 0.1667, 0.3616], ["C", 0.8333, 0.5, 0.3616], ["C", 0.0, 0.8333, 0.3616], ["C", 0.0, 0.3333, 0.3616], ["H", 0.1667, 0.6667, 0.3384], ["H", 0.3333, 0.0, 0.3384], ["H", 0.1667, 0.1667, 0.3384], ["H", 0.3333, 0.5, 0.3384], ["H", 0.5, 0.8333, 0.3384], ["H", 0.5, 0.3333, 0.3384], ["H", 0.6667, 0.6667, 0.3384], ["H", 0.8333, 0.0, 0.3384], ["H", 0.6667, 0.1667, 0.3384], ["H", 0.8333, 0.5, 0.3384], ["H", 0.0, 0.8333, 0.3384], ["H", 0.0, 0.3333, 0.3384], ["Si", 0.9987, 0.4997, 0.9994], ["Si", 0.1666, 0.836, 0.0002], ["Si", 0.999, 0.998, 0.9997], ["Si", 0.1658, 0.3344, 0.9997], ["Si", 0.333, 0.6704, 0.9994], ["Si", 0.3376, 0.1698, 0.0019], ["Si", 0.4986, 0.5013, 0.9997], ["Si", 0.6654, 0.8355, 0.9988], ["Si", 0.499, 0.9994, 0.0001], ["Si", 0.662, 0.3316, 0.0022], ["Si", 0.8347, 0.6689, 0.9983], ["Si", 0.8353, 0.1673, 0.9998], ["C", 0.1656, 0.6673, 0.0132], ["C", 0.3341, 0.0017, 0.0141], ["C", 0.1674, 0.1675, 0.0128], ["C", 0.3319, 0.5019, 0.013], ["C", 0.499, 0.8335, 0.0138], ["C", 0.5, 0.3367, 0.0151], ["C", 0.6672, 0.6683, 0.0123], ["C", 0.8331, 0.9998, 0.0135], ["C", 0.6669, 0.1667, 0.0134], ["C", 0.8314, 0.4998, 0.0127], ["C", 0.9989, 0.8329, 0.0136], ["C", 0.0004, 0.3343, 0.0135], ["Si", 0.1666, 0.6666, 0.0542], ["Si", 0.3334, 0.0, 0.0548], ["Si", 0.1665, 0.1668, 0.0544], ["Si", 0.333, 0.5006, 0.0542], ["Si", 0.4997, 0.8331, 0.0544], ["Si", 0.5001, 0.3343, 0.0553], ["Si", 0.667, 0.6673, 0.0538], ["Si", 0.833, 0.9996, 0.0543], ["Si", 0.6668, 0.1664, 0.0545], ["Si", 0.8332, 0.5004, 0.0543], ["Si", 0.9993, 0.833, 0.0544], ["Si", 0.0002, 0.3336, 0.0544], ["C", 0.1667, 0.5, 0.068], ["C", 0.3333, 0.8333, 0.068], ["C", 0.1667, 1.0, 0.068], ["C", 0.3333, 0.3333, 0.068], ["C", 0.5, 0.6667, 0.068], ["C", 0.5, 0.1667, 0.068], ["C", 0.6667, 0.5, 0.068], ["C", 0.8333, 0.8333, 0.068], ["C", 0.6667, 1.0, 0.068], ["C", 0.8333, 0.3333, 0.068], ["C", 0.0, 0.6667, 0.068], ["C", 0.0, 0.1667, 0.068], ["Si", 0.1667, 0.5, 0.109], ["Si", 0.3333, 0.8333, 0.109], ["Si", 0.1667, 1.0, 0.109], ["Si", 0.3333, 0.3333, 0.109], ["Si", 0.5, 0.6667, 0.109], ["Si", 0.5, 0.1667, 0.109], ["Si", 0.6667, 0.5, 0.109], ["Si", 0.8333, 0.8333, 0.109], ["Si", 0.6667, 1.0, 0.109], ["Si", 0.8333, 0.3333, 0.109], ["Si", 0.0, 0.6667, 0.109], ["Si", 0.0, 0.1667, 0.109], ["C", 0.1667, 0.6667, 0.1227], ["C", 0.3333, 0.0, 0.1227], ["C", 0.1667, 0.1667, 0.1227], ["C", 0.3333, 0.5, 0.1227], ["C", 0.5, 0.8333, 0.1227], ["C", 0.5, 0.3333, 0.1227], ["C", 0.6667, 0.6667, 0.1227], ["C", 0.8333, 0.0, 0.1227], ["C", 0.6667, 0.1667, 0.1227], ["C", 0.8333, 0.5, 0.1227], ["C", 0.0, 0.8333, 0.1227], ["C", 0.0, 0.3333, 0.1227], ["Si", 0.1667, 0.6667, 0.1635], ["Si", 0.3333, 0.0, 0.1635], ["Si", 0.1667, 0.1667, 0.1635], ["Si", 0.3333, 0.5, 0.1635], ["Si", 0.5, 0.8333, 0.1635], ["Si", 0.5, 0.3333, 0.1635], ["Si", 0.6667, 0.6667, 0.1635], ["Si", 0.8333, 0.0, 0.1635], ["Si", 0.6667, 0.1667, 0.1635], ["Si", 0.8333, 0.5, 0.1635], ["Si", 0.0, 0.8333, 0.1635], ["Si", 0.0, 0.3333, 0.1635], ["C", 1.0, 0.5, 0.177], ["C", 0.1667, 0.8333, 0.177], ["C", 0.0, 0.0, 0.177], ["C", 0.1667, 0.3333, 0.177], ["C", 0.3333, 0.6667, 0.177], ["C", 0.3333, 0.1667, 0.177], ["C", 0.5, 0.5, 0.177], ["C", 0.6667, 0.8333, 0.177], ["C", 0.5, 1.0, 0.177], ["C", 0.6667, 0.3333, 0.177], ["C", 0.8333, 0.6667, 0.177], ["C", 0.8333, 0.1667, 0.177], ["Si", 1.0, 0.5, 0.218], ["Si", 0.1667, 0.8333, 0.218], ["Si", 0.0, 0.0, 0.218], ["Si", 0.1667, 0.3333, 0.218], ["Si", 0.3333, 0.6667, 0.218], ["Si", 0.3333, 0.1667, 0.218], ["Si", 0.5, 0.5, 0.218], ["Si", 0.6667, 0.8333, 0.218], ["Si", 0.5, 1.0, 0.218], ["Si", 0.6667, 0.3333, 0.218], ["Si", 0.8333, 0.6667, 0.218], ["Si", 0.8333, 0.1667, 0.218], ["C", 0.1667, 0.6667, 0.2317], ["C", 0.3333, 0.0, 0.2317], ["C", 0.1667, 0.1667, 0.2317], ["C", 0.3333, 0.5, 0.2317], ["C", 0.5, 0.8333, 0.2317], ["C", 0.5, 0.3333, 0.2317], ["C", 0.6667, 0.6667, 0.2317], ["C", 0.8333, 0.0, 0.2317], ["C", 0.6667, 0.1667, 0.2317], ["C", 0.8333, 0.5, 0.2317], ["C", 0.0, 0.8333, 0.2317], ["C", 0.0, 0.3333, 0.2317], ["H", 0.1667, 0.6667, 0.2548], ["H", 0.3333, 0.0, 0.2548], ["H", 0.1667, 0.1667, 0.2548], ["H", 0.3333, 0.5, 0.2548], ["H", 0.5, 0.8333, 0.2548], ["H", 0.5, 0.3333, 0.2548], ["H", 0.6667, 0.6667, 0.2548], ["H", 0.8333, 0.0, 0.2548], ["H", 0.6667, 0.1667, 0.2548], ["H", 0.8333, 0.5, 0.2548], ["H", 0.0, 0.8333, 0.2548], ["H", 0.0, 0.3333, 0.2548], ["O", 0.3984, 0.9602, 0.9065], ["O", 0.4949, 0.5188, 0.6282], ["O", 0.7762, 0.8751, 0.7739], ["O", 0.1143, 0.1857, 0.6701], ["O", 0.7847, 0.3323, 0.8296], ["O", 0.049, 0.7843, 0.7823], ["Mg", 0.598, 0.9779, 0.7134], ["O", 0.993, 0.4942, 0.964], ["O", 0.274, 0.9203, 0.845], ["O", 0.823, 0.6674, 0.6294], ["B", 0.2774, 0.8545, 0.8196], ["O", 0.6983, 0.6162, 0.8051], ["O", 0.8506, 0.9883, 0.8508], ["O", 0.1058, 0.9045, 0.6764], ["B", 0.6361, 0.2782, 0.8359], ["Mg", 0.8003, 0.8969, 0.7224], ["Mg", 0.0278, 0.6173, 0.7604], ["Mg", 0.2626, 0.9936, 0.7137], ["Mg", 0.1581, 0.373, 0.8855], ["O", 0.3611, 0.6533, 0.63], ["O", 0.0679, 0.4659, 0.7646], ["O", 0.839, 0.161, 0.9646], ["B", 0.1058, 0.1735, 0.6414], ["O", 0.186, 0.8412, 0.6316], ["O", 0.5363, 0.7023, 0.8996], ["B", 0.813, 0.2477, 0.8092], ["O", 0.3156, 0.2027, 0.7152], ["B", 0.9079, 0.1389, 0.8495], ["O", 0.0685, 0.2321, 0.8533], ["O", 0.204, 0.1766, 0.8188], ["O", 0.8484, 0.6695, 0.9627], ["O", 0.4916, 0.2944, 0.9237], ["B", 0.1722, 0.9106, 0.7766], ["Mg", 0.3246, 0.3349, 0.9385], ["O", 0.9863, 0.4683, 0.6283], ["O", 0.6666, 0.3397, 0.6281], ["O", 0.5835, 0.8928, 0.6743], ["Mg", 0.928, 0.4876, 0.6948], ["O", 0.6073, 0.7468, 0.8344], ["O", 0.4534, 0.5096, 0.8191], ["O", 0.2153, 0.135, 0.8686], ["B", 0.5034, 0.2706, 0.9517], ["Mg", 0.3332, 0.3118, 0.6806], ["Mg", 0.3569, 0.6259, 0.8291], ["O", 0.1564, 0.302, 0.6256], ["Mg", 0.6953, 0.8467, 0.8749], ["O", 0.4874, 0.4941, 0.9644], ["O", 0.537, 0.3276, 0.6776], ["B", 0.6503, 0.878, 0.765], ["B", 0.4006, 0.5903, 0.8935], ["O", 0.324, 0.553, 0.8686], ["O", 0.0475, 0.4498, 0.9043], ["Mg", 0.0182, 0.8444, 0.9423], ["O", 0.8147, 0.9154, 0.6749], ["Mg", 0.8093, 0.3563, 0.8793], ["Mg", 0.2207, 0.8756, 0.8855], ["O", 0.6055, 0.3098, 0.7532], ["O", 0.1056, 0.273, 0.7584], ["O", 0.6763, 0.8457, 0.6307], ["O", 0.88, 0.5312, 0.9038], ["Mg", 0.4148, 0.8471, 0.6517], ["Mg", 0.9245, 0.1496, 0.6834], ["B", 0.1594, 0.179, 0.8451], ["B", 0.1463, 0.0926, 0.8959], ["B", 0.1448, 0.4021, 0.7713], ["B", 0.9169, 0.6915, 0.7111], ["O", 0.7706, 0.0037, 0.9082], ["O", 0.3317, 0.1707, 0.6286], ["B", 0.7516, 0.4014, 0.7483], ["O", 0.1375, 0.1995, 0.9116], ["O", 0.1717, 0.8457, 0.9653], ["O", 0.3665, 0.5088, 0.6706], ["O", 0.1894, 0.0001, 0.7546], ["O", 0.8692, 0.1668, 0.8201], ["B", 0.9231, 0.3366, 0.6427], ["O", 0.4055, 0.3658, 0.7763], ["O", 0.8131, 0.5245, 0.7651], ["O", 0.8199, 0.3682, 0.7273], ["O", 0.0234, 0.0342, 0.6282], ["O", 0.5989, 0.9408, 0.784], ["B", 0.7769, 0.1249, 0.8972], ["B", 0.4028, 0.5547, 0.6443], ["B", 0.2099, 0.9096, 0.6596], ["O", 0.1331, 0.7026, 0.9122], ["O", 0.5119, 0.016, 0.6271], ["O", 0.8738, 0.7675, 0.7279], ["Mg", 0.75, 0.9429, 0.8124], ["O", 0.6045, 0.2745, 0.8643], ["Mg", 0.3356, 0.1076, 0.8256], ["O", 0.9273, 0.3339, 0.6718], ["Mg", 0.4943, 0.1719, 0.6491], ["O", 0.653, 0.8379, 0.9635], ["O", 0.0009, 0.9949, 0.9644], ["Mg", 0.6651, 0.0178, 0.9437], ["O", 0.8567, 0.2021, 0.6285], ["O", 0.8443, 0.6205, 0.6853], ["O", 0.7755, 0.2345, 0.7814], ["O", 0.2755, 0.7333, 0.8157], ["O", 0.1032, 0.9575, 0.9053], ["O", 0.4971, 0.9969, 0.9649], ["Mg", 0.8445, 0.7312, 0.7723], ["Mg", 0.5591, 0.1002, 0.7691], ["Mg", 0.5161, 0.2447, 0.7157], ["O", 0.8478, 0.194, 0.872], ["Mg", 0.8214, 0.4889, 0.9451], ["O", 0.2957, 0.9514, 0.795], ["B", 0.598, 0.6304, 0.8197], ["O", 0.3326, 0.675, 0.9629], ["O", 0.1604, 0.3318, 0.9635], ["Mg", 0.6077, 0.4167, 0.7875], ["Mg", 0.2437, 0.2061, 0.753], ["O", 0.2566, 0.4658, 0.7924], ["O", 0.3441, 0.9627, 0.6722], ["Mg", 0.9915, 0.1463, 0.9436], ["O", 0.3264, 0.5, 0.9174], ["B", 0.6903, 0.8852, 0.6601], ["B", 0.3679, 0.436, 0.7947], ["Mg", 0.9197, 0.8225, 0.6582], ["Mg", 0.5179, 0.1583, 0.8992], ["O", 0.029, 0.6673, 0.7189], ["B", 0.0239, 0.5669, 0.906], ["O", 0.5395, 0.2372, 0.8138], ["O", 0.7131, 0.1914, 0.9115], ["Mg", 0.9072, 0.2567, 0.7479], ["O", 0.8236, 0.0943, 0.7198], ["O", 0.6012, 0.8301, 0.7378], ["O", 0.4766, 0.048, 0.7281], ["O", 0.3696, 0.1954, 0.9661], ["Mg", 0.163, 0.5065, 0.9427], ["Mg", 0.6789, 0.4944, 0.6552], ["Mg", 0.5074, 0.6636, 0.9432], ["Mg", 0.3244, 0.8519, 0.9415], ["O", 0.6395, 0.327, 0.9652]]}, "structure_after_r2scan": {"lattice_angstrom": [[9.228, 5.328, 0.0], [-9.228, 5.328, 0.0], [0.0, 0.0, 46.192]], "sites_fractional": [["Si", 0.9975, 0.4942, 0.5933], ["Si", 0.1714, 0.8361, 0.5953], ["Si", 0.0044, 0.0047, 0.5923], ["Si", 0.1643, 0.3254, 0.5908], ["Si", 0.3368, 0.6609, 0.5935], ["Si", 0.3333, 0.1671, 0.5939], ["Si", 0.4999, 0.5009, 0.5924], ["Si", 0.6689, 0.835, 0.5944], ["Si", 0.5034, 0.0034, 0.5924], ["Si", 0.6676, 0.3346, 0.5934], ["Si", 0.8315, 0.665, 0.5944], ["Si", 0.8355, 0.1711, 0.5925], ["C", 0.1684, 0.6655, 0.5824], ["C", 0.3339, 0.9999, 0.5798], ["C", 0.1686, 0.1643, 0.5777], ["C", 0.3315, 0.496, 0.5792], ["C", 0.5008, 0.8319, 0.5804], ["C", 0.5006, 0.3348, 0.5798], ["C", 0.6673, 0.6685, 0.58], ["C", 0.8342, 0.0016, 0.5805], ["C", 0.6692, 0.1689, 0.579], ["C", 0.8352, 0.5013, 0.5799], ["C", 0.0018, 0.8336, 0.5816], ["C", 0.0017, 0.3333, 0.5783], ["Si", 0.1671, 0.6667, 0.5397], ["Si", 0.3328, 0.9999, 0.5391], ["Si", 0.1673, 0.1659, 0.538], ["Si", 0.3329, 0.4992, 0.5384], ["Si", 0.5001, 0.8328, 0.5391], ["Si", 0.5, 0.3334, 0.539], ["Si", 0.6668, 0.667, 0.539], ["Si", 0.8331, 0.0002, 0.539], ["Si", 0.6672, 0.1674, 0.5386], ["Si", 0.8334, 0.5001, 0.5391], ["Si", 0.0007, 0.8334, 0.5395], ["Si", 0.9999, 0.3332, 0.5382], ["C", 0.1667, 0.5, 0.5252], ["C", 0.3333, 0.8333, 0.5252], ["C", 0.1667, 1.0, 0.5252], ["C", 0.3333, 0.3333, 0.5252], ["C", 0.5, 0.6667, 0.5252], ["C", 0.5, 0.1667, 0.5252], ["C", 0.6667, 0.5, 0.5252], ["C", 0.8333, 0.8333, 0.5252], ["C", 0.6667, 1.0, 0.5252], ["C", 0.8333, 0.3333, 0.5252], ["C", 0.0, 0.6667, 0.5252], ["C", 0.0, 0.1667, 0.5252], ["Si", 0.1667, 0.5, 0.4842], ["Si", 0.3333, 0.8333, 0.4842], ["Si", 0.1667, 1.0, 0.4842], ["Si", 0.3333, 0.3333, 0.4842], ["Si", 0.5, 0.6667, 0.4842], ["Si", 0.5, 0.1667, 0.4842], ["Si", 0.6667, 0.5, 0.4842], ["Si", 0.8333, 0.8333, 0.4842], ["Si", 0.6667, 1.0, 0.4842], ["Si", 0.8333, 0.3333, 0.4842], ["Si", 0.0, 0.6667, 0.4842], ["Si", 0.0, 0.1667, 0.4842], ["C", 0.1667, 0.6667, 0.4706], ["C", 0.3333, 0.0, 0.4706], ["C", 0.1667, 0.1667, 0.4706], ["C", 0.3333, 0.5, 0.4706], ["C", 0.5, 0.8333, 0.4706], ["C", 0.5, 0.3333, 0.4706], ["C", 0.6667, 0.6667, 0.4706], ["C", 0.8333, 0.0, 0.4706], ["C", 0.6667, 0.1667, 0.4706], ["C", 0.8333, 0.5, 0.4706], ["C", 0.0, 0.8333, 0.4706], ["C", 0.0, 0.3333, 0.4706], ["Si", 0.1667, 0.6667, 0.4297], ["Si", 0.3333, 0.0, 0.4297], ["Si", 0.1667, 0.1667, 0.4297], ["Si", 0.3333, 0.5, 0.4297], ["Si", 0.5, 0.8333, 0.4297], ["Si", 0.5, 0.3333, 0.4297], ["Si", 0.6667, 0.6667, 0.4297], ["Si", 0.8333, 0.0, 0.4297], ["Si", 0.6667, 0.1667, 0.4297], ["Si", 0.8333, 0.5, 0.4297], ["Si", 0.0, 0.8333, 0.4297], ["Si", 0.0, 0.3333, 0.4297], ["C", 1.0, 0.5, 0.4162], ["C", 0.1667, 0.8333, 0.4162], ["C", 0.0, 0.0, 0.4162], ["C", 0.1667, 0.3333, 0.4162], ["C", 0.3333, 0.6667, 0.4162], ["C", 0.3333, 0.1667, 0.4162], ["C", 0.5, 0.5, 0.4162], ["C", 0.6667, 0.8333, 0.4162], ["C", 0.5, 1.0, 0.4162], ["C", 0.6667, 0.3333, 0.4162], ["C", 0.8333, 0.6667, 0.4162], ["C", 0.8333, 0.1667, 0.4162], ["Si", 1.0, 0.5, 0.3752], ["Si", 0.1667, 0.8333, 0.3752], ["Si", 0.0, 0.0, 0.3752], ["Si", 0.1667, 0.3333, 0.3752], ["Si", 0.3333, 0.6667, 0.3752], ["Si", 0.3333, 0.1667, 0.3752], ["Si", 0.5, 0.5, 0.3752], ["Si", 0.6667, 0.8333, 0.3752], ["Si", 0.5, 1.0, 0.3752], ["Si", 0.6667, 0.3333, 0.3752], ["Si", 0.8333, 0.6667, 0.3752], ["Si", 0.8333, 0.1667, 0.3752], ["C", 0.1667, 0.6667, 0.3616], ["C", 0.3333, 0.0, 0.3616], ["C", 0.1667, 0.1667, 0.3616], ["C", 0.3333, 0.5, 0.3616], ["C", 0.5, 0.8333, 0.3616], ["C", 0.5, 0.3333, 0.3616], ["C", 0.6667, 0.6667, 0.3616], ["C", 0.8333, 0.0, 0.3616], ["C", 0.6667, 0.1667, 0.3616], ["C", 0.8333, 0.5, 0.3616], ["C", 0.0, 0.8333, 0.3616], ["C", 0.0, 0.3333, 0.3616], ["H", 0.1667, 0.6667, 0.3384], ["H", 0.3333, 0.0, 0.3384], ["H", 0.1667, 0.1667, 0.3384], ["H", 0.3333, 0.5, 0.3384], ["H", 0.5, 0.8333, 0.3384], ["H", 0.5, 0.3333, 0.3384], ["H", 0.6667, 0.6667, 0.3384], ["H", 0.8333, 0.0, 0.3384], ["H", 0.6667, 0.1667, 0.3384], ["H", 0.8333, 0.5, 0.3384], ["H", 0.0, 0.8333, 0.3384], ["H", 0.0, 0.3333, 0.3384], ["Si", 0.9979, 0.4983, 0.9994], ["Si", 0.1654, 0.8344, 0.0002], ["Si", 0.998, 0.9977, 0.0002], ["Si", 0.1652, 0.3338, 1.0], ["Si", 0.3324, 0.669, 0.9995], ["Si", 0.3365, 0.1685, 0.0021], ["Si", 0.4978, 0.4999, 0.9997], ["Si", 0.6641, 0.8336, 0.9989], ["Si", 0.4982, 0.9984, 0.0002], ["Si", 0.6611, 0.3303, 0.0022], ["Si", 0.8332, 0.6677, 0.9986], ["Si", 0.8339, 0.1657, 0.9999], ["C", 0.1648, 0.6662, 0.013], ["C", 0.333, 0.0003, 0.014], ["C", 0.1669, 0.1669, 0.013], ["C", 0.3316, 0.501, 0.0131], ["C", 0.4984, 0.8326, 0.0138], ["C", 0.4994, 0.3356, 0.0151], ["C", 0.6662, 0.667, 0.0124], ["C", 0.8318, 0.9986, 0.0136], ["C", 0.6662, 0.1659, 0.0134], ["C", 0.8307, 0.4988, 0.0127], ["C", 0.9983, 0.8321, 0.0137], ["C", 0.9993, 0.3331, 0.0135], ["Si", 0.1665, 0.6664, 0.0541], ["Si", 0.3332, 0.9997, 0.0547], ["Si", 0.1665, 0.1667, 0.0544], ["Si", 0.3329, 0.5005, 0.0542], ["Si", 0.4996, 0.8329, 0.0544], ["Si", 0.5, 0.3342, 0.0553], ["Si", 0.6668, 0.667, 0.0538], ["Si", 0.8327, 0.9992, 0.0543], ["Si", 0.6667, 0.1661, 0.0545], ["Si", 0.833, 0.5, 0.0542], ["Si", 0.9992, 0.8328, 0.0544], ["Si", 1.0, 0.3333, 0.0544], ["C", 0.1667, 0.5, 0.068], ["C", 0.3333, 0.8333, 0.068], ["C", 0.1667, 1.0, 0.068], ["C", 0.3333, 0.3333, 0.068], ["C", 0.5, 0.6667, 0.068], ["C", 0.5, 0.1667, 0.068], ["C", 0.6667, 0.5, 0.068], ["C", 0.8333, 0.8333, 0.068], ["C", 0.6667, 1.0, 0.068], ["C", 0.8333, 0.3333, 0.068], ["C", 0.0, 0.6667, 0.068], ["C", 0.0, 0.1667, 0.068], ["Si", 0.1667, 0.5, 0.109], ["Si", 0.3333, 0.8333, 0.109], ["Si", 0.1667, 1.0, 0.109], ["Si", 0.3333, 0.3333, 0.109], ["Si", 0.5, 0.6667, 0.109], ["Si", 0.5, 0.1667, 0.109], ["Si", 0.6667, 0.5, 0.109], ["Si", 0.8333, 0.8333, 0.109], ["Si", 0.6667, 1.0, 0.109], ["Si", 0.8333, 0.3333, 0.109], ["Si", 0.0, 0.6667, 0.109], ["Si", 0.0, 0.1667, 0.109], ["C", 0.1667, 0.6667, 0.1227], ["C", 0.3333, 0.0, 0.1227], ["C", 0.1667, 0.1667, 0.1227], ["C", 0.3333, 0.5, 0.1227], ["C", 0.5, 0.8333, 0.1227], ["C", 0.5, 0.3333, 0.1227], ["C", 0.6667, 0.6667, 0.1227], ["C", 0.8333, 0.0, 0.1227], ["C", 0.6667, 0.1667, 0.1227], ["C", 0.8333, 0.5, 0.1227], ["C", 0.0, 0.8333, 0.1227], ["C", 0.0, 0.3333, 0.1227], ["Si", 0.1667, 0.6667, 0.1635], ["Si", 0.3333, 0.0, 0.1635], ["Si", 0.1667, 0.1667, 0.1635], ["Si", 0.3333, 0.5, 0.1635], ["Si", 0.5, 0.8333, 0.1635], ["Si", 0.5, 0.3333, 0.1635], ["Si", 0.6667, 0.6667, 0.1635], ["Si", 0.8333, 0.0, 0.1635], ["Si", 0.6667, 0.1667, 0.1635], ["Si", 0.8333, 0.5, 0.1635], ["Si", 0.0, 0.8333, 0.1635], ["Si", 0.0, 0.3333, 0.1635], ["C", 1.0, 0.5, 0.177], ["C", 0.1667, 0.8333, 0.177], ["C", 0.0, 0.0, 0.177], ["C", 0.1667, 0.3333, 0.177], ["C", 0.3333, 0.6667, 0.177], ["C", 0.3333, 0.1667, 0.177], ["C", 0.5, 0.5, 0.177], ["C", 0.6667, 0.8333, 0.177], ["C", 0.5, 1.0, 0.177], ["C", 0.6667, 0.3333, 0.177], ["C", 0.8333, 0.6667, 0.177], ["C", 0.8333, 0.1667, 0.177], ["Si", 1.0, 0.5, 0.218], ["Si", 0.1667, 0.8333, 0.218], ["Si", 0.0, 0.0, 0.218], ["Si", 0.1667, 0.3333, 0.218], ["Si", 0.3333, 0.6667, 0.218], ["Si", 0.3333, 0.1667, 0.218], ["Si", 0.5, 0.5, 0.218], ["Si", 0.6667, 0.8333, 0.218], ["Si", 0.5, 1.0, 0.218], ["Si", 0.6667, 0.3333, 0.218], ["Si", 0.8333, 0.6667, 0.218], ["Si", 0.8333, 0.1667, 0.218], ["C", 0.1667, 0.6667, 0.2317], ["C", 0.3333, 0.0, 0.2317], ["C", 0.1667, 0.1667, 0.2317], ["C", 0.3333, 0.5, 0.2317], ["C", 0.5, 0.8333, 0.2317], ["C", 0.5, 0.3333, 0.2317], ["C", 0.6667, 0.6667, 0.2317], ["C", 0.8333, 0.0, 0.2317], ["C", 0.6667, 0.1667, 0.2317], ["C", 0.8333, 0.5, 0.2317], ["C", 0.0, 0.8333, 0.2317], ["C", 0.0, 0.3333, 0.2317], ["H", 0.1667, 0.6667, 0.2548], ["H", 0.3333, 0.0, 0.2548], ["H", 0.1667, 0.1667, 0.2548], ["H", 0.3333, 0.5, 0.2548], ["H", 0.5, 0.8333, 0.2548], ["H", 0.5, 0.3333, 0.2548], ["H", 0.6667, 0.6667, 0.2548], ["H", 0.8333, 0.0, 0.2548], ["H", 0.6667, 0.1667, 0.2548], ["H", 0.8333, 0.5, 0.2548], ["H", 0.0, 0.8333, 0.2548], ["H", 0.0, 0.3333, 0.2548], ["O", 0.3897, 0.9524, 0.9067], ["O", 0.4918, 0.514, 0.6283], ["O", 0.755, 0.8519, 0.7731], ["O", 0.1055, 0.1775, 0.6703], ["O", 0.7707, 0.3128, 0.8287], ["O", 0.0311, 0.7654, 0.7825], ["Mg", 0.5822, 0.9598, 0.7123], ["O", 0.9913, 0.4919, 0.964], ["O", 0.26, 0.8989, 0.8456], ["O", 0.8185, 0.66, 0.6293], ["B", 0.2554, 0.8307, 0.8201], ["O", 0.6767, 0.5949, 0.805], ["O", 0.8331, 0.9656, 0.8495], ["O", 0.099, 0.8894, 0.6767], ["B", 0.6257, 0.2653, 0.8368], ["Mg", 0.7837, 0.8772, 0.7216], ["Mg", 0.0084, 0.5934, 0.762], ["Mg", 0.2489, 0.9764, 0.7132], ["Mg", 0.1474, 0.3532, 0.8855], ["O", 0.3566, 0.6467, 0.63], ["O", 0.0384, 0.4352, 0.767], ["O", 0.8366, 0.1577, 0.9646], ["B", 0.1001, 0.1674, 0.6414], ["O", 0.1823, 0.8346, 0.6314], ["O", 0.5239, 0.6853, 0.8991], ["B", 0.7942, 0.2256, 0.8085], ["O", 0.3022, 0.1854, 0.7146], ["B", 0.8889, 0.1164, 0.8485], ["O", 0.0493, 0.2079, 0.8539], ["O", 0.1784, 0.1451, 0.8189], ["O", 0.8456, 0.6681, 0.9629], ["O", 0.49, 0.2915, 0.9238], ["B", 0.1554, 0.8905, 0.7767], ["Mg", 0.3221, 0.3301, 0.9393], ["O", 0.9824, 0.4621, 0.6287], ["O", 0.6636, 0.3341, 0.6282], ["O", 0.5751, 0.8787, 0.6735], ["Mg", 0.9118, 0.4697, 0.6954], ["O", 0.5853, 0.7271, 0.8336], ["O", 0.4317, 0.4888, 0.8192], ["O", 0.2041, 0.1192, 0.8688], ["B", 0.5025, 0.2689, 0.9519], ["Mg", 0.3259, 0.3016, 0.6803], ["Mg", 0.3342, 0.6036, 0.8288], ["O", 0.1527, 0.2968, 0.6259], ["Mg", 0.6782, 0.8264, 0.8739], ["O", 0.4863, 0.4918, 0.9644], ["O", 0.53, 0.3178, 0.6779], ["B", 0.629, 0.854, 0.7639], ["B", 0.3873, 0.5747, 0.8933], ["O", 0.3094, 0.535, 0.8685], ["O", 0.0258, 0.4207, 0.9031], ["Mg", 0.0123, 0.8448, 0.944], ["O", 0.8059, 0.9003, 0.6748], ["Mg", 0.8073, 0.3429, 0.8805], ["Mg", 0.2121, 0.8553, 0.8863], ["O", 0.5838, 0.2868, 0.7537], ["O", 0.0846, 0.2491, 0.758], ["O", 0.6738, 0.8396, 0.6301], ["O", 0.8798, 0.5265, 0.9039], ["Mg", 0.4094, 0.8401, 0.6505], ["Mg", 0.9131, 0.136, 0.683], ["B", 0.1395, 0.1548, 0.8453], ["B", 0.1379, 0.0768, 0.8964], ["B", 0.1183, 0.3729, 0.7725], ["B", 0.9036, 0.6742, 0.7116], ["O", 0.7461, 0.9791, 0.9068], ["O", 0.3281, 0.166, 0.6287], ["B", 0.7302, 0.3784, 0.7488], ["O", 0.1321, 0.1853, 0.9123], ["O", 0.1681, 0.842, 0.9651], ["O", 0.3612, 0.5005, 0.6706], ["O", 0.1772, 0.981, 0.7547], ["O", 0.8535, 0.1461, 0.819], ["B", 0.9181, 0.3295, 0.6426], ["O", 0.3823, 0.3403, 0.7771], ["O", 0.7926, 0.5017, 0.7655], ["O", 0.7976, 0.3461, 0.7273], ["O", 0.0196, 0.0287, 0.6282], ["O", 0.5742, 0.9127, 0.7833], ["B", 0.7578, 0.1027, 0.8961], ["B", 0.3983, 0.548, 0.6444], ["B", 0.2046, 0.8993, 0.6595], ["O", 0.1401, 0.6755, 0.9119], ["O", 0.5098, 0.0114, 0.6271], ["O", 0.8593, 0.7502, 0.7281], ["Mg", 0.7304, 0.9212, 0.8112], ["O", 0.6036, 0.2686, 0.8655], ["Mg", 0.3178, 0.0861, 0.8264], ["O", 0.9187, 0.3229, 0.6719], ["Mg", 0.491, 0.1661, 0.6486], ["O", 0.6506, 0.8335, 0.9636], ["O", 0.9994, 0.9961, 0.9649], ["Mg", 0.6633, 0.0132, 0.944], ["O", 0.8528, 0.1956, 0.6283], ["O", 0.8346, 0.6071, 0.6854], ["O", 0.7495, 0.2064, 0.781], ["O", 0.2423, 0.7032, 0.8162], ["O", 0.0937, 0.9407, 0.9057], ["O", 0.4963, 0.9956, 0.965], ["Mg", 0.8256, 0.7098, 0.772], ["Mg", 0.5326, 0.071, 0.7686], ["Mg", 0.5027, 0.2268, 0.7153], ["O", 0.8241, 0.1686, 0.8705], ["Mg", 0.8206, 0.489, 0.9454], ["O", 0.2778, 0.929, 0.7955], ["B", 0.5765, 0.6096, 0.8194], ["O", 0.3316, 0.6725, 0.963], ["O", 0.1598, 0.3311, 0.9638], ["Mg", 0.5864, 0.3938, 0.7879], ["Mg", 0.226, 0.1857, 0.7522], ["O", 0.2287, 0.4346, 0.7938], ["O", 0.3393, 0.9543, 0.6719], ["Mg", 0.9951, 0.1513, 0.945], ["O", 0.3139, 0.4872, 0.9174], ["B", 0.6834, 0.8729, 0.6594], ["B", 0.3434, 0.4091, 0.7955], ["Mg", 0.9144, 0.8113, 0.6581], ["Mg", 0.5111, 0.1509, 0.8998], ["O", 0.0119, 0.6458, 0.7204], ["B", 0.0187, 0.5477, 0.9056], ["O", 0.5214, 0.2217, 0.816], ["O", 0.7045, 0.1765, 0.9116], ["Mg", 0.8849, 0.2331, 0.7477], ["O", 0.8071, 0.0755, 0.719], ["O", 0.5836, 0.8105, 0.7364], ["O", 0.4597, 0.0272, 0.7277], ["O", 0.3681, 0.1937, 0.9662], ["Mg", 0.1611, 0.5078, 0.9421], ["Mg", 0.6719, 0.4865, 0.6549], ["Mg", 0.505, 0.6595, 0.943], ["Mg", 0.3242, 0.8496, 0.9425], ["O", 0.6388, 0.3259, 0.9653]]}, "definitions": "The barrier for holes is the channel's valence edge less the insulator's, and that for electrons is the insulator's conduction edge less the channel's. By our own rule, the glass's valence edge passes over one filled level for every 20 anions, which in oxides usually puts it 0.2 to 0.7 eV under the highest, and with nitrogen can put it further. Its conduction edge passes over up to as many empty levels that are spread over fewer than ten atoms.", "run_times": ["r²SCAN and HSE06 on the channel's crystal (8 atoms): 8 s on 16 vCPUs (Intel Xeon).", "melt, quench and vibrations of the glass with PET-MAD, 6 runs (132 atoms): 3,853 to 4,611 s each on 4 vCPUs (AMD EPYC).", "r²SCAN relaxation of the glass in the DFT code, 6 runs (132 atoms): 146 to 517 s each on 16 vCPUs (AMD EPYC, Intel Xeon).", "levels of the glass in the DFT code, once with HSE06 and twice with dielectric-dependent PBE0, 6 runs (132 atoms): 343 to 592 s each on 16 vCPUs (Intel Xeon).", "melt and quench of the insulator on the channel with PET-MAD, 10 runs (301 atoms): 1,231 to 1,827 s each on 16 vCPUs (AMD EPYC).", "r²SCAN relaxation of the stack in the DFT code, 10 runs (397 atoms): 206 to 547 s each on 16 vCPUs (Intel Xeon)."]}